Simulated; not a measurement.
{"formula": "(NH4)2Cu3(PO3F)4", "space_group": "P2_1/c", "property": "refractive index and optical absorption", "method": {"name": "r²SCAN+rVV10 by independent particles, moved to HSE06's gap, without excitons, local fields, phonons or spin–orbit coupling", "program": "dft", "known_error": "We have no test on magnets, and in our tests on 54 other crystals with direct gaps over 1.2 eV, it missed the refractive index measured below the gap by 3% on average."}, "notes": ["The onsets share the error of HSE06's gap. In our tests on nine magnetic oxides of copper, HSE06's gap was always wider than the measured one, by 1.4 eV on average.", "Coordinates of k are in the reciprocal axes of the conventional cell.", "The remaining notes are on the crystal's structure and ground state.", "Without a U, the gap in r²SCAN+rVV10 of a compound with moments on an open d shell can be several times too narrow.", "r²SCAN+rVV10 can choose the wrong magnetic order, or give one to a crystal that really has none."], "caution": "Some of these results are doubtful; see the notes after them.", "structure": {"cell": {"a": 7.679, "b": 9.453, "c": 9.111, "beta": 95.11}, "sites": [["N", "4e", 0.3723, 0.0404, 0.323], ["H", "4e", 0.2872, 0.1115, 0.3642], ["H", "4e", 0.3149, 0.004, 0.2226], ["H", "4e", 0.3807, 0.5434, 0.8948], ["H", "4e", 0.4905, 0.0853, 0.3068], ["Cu", "2a", 0, 0, 0], ["Cu", "4e", 0.1175, 0.645, 0.1818], ["P", "4e", 0.1084, 0.1916, 0.615], ["P", "4e", 0.3248, 0.6776, 0.4811], ["O", "4e", 0.0317, 0.161, 0.1465], ["O", "4e", 0.0535, 0.08, 0.7164], ["O", "4e", 0.0926, 0.1634, 0.4502], ["O", "4e", 0.2277, 0.5632, 0.5586], ["O", "4e", 0.275, 0.6728, 0.0231], ["O", "4e", 0.3285, 0.6579, 0.3165], ["F", "4e", 0.312, 0.2095, 0.6506], ["F", "4e", 0.4827, 0.1563, 0.9514]], "relaxed_in": "r²SCAN+rVV10", "starting_structure": "a measured one from the Crystallography Open Database"}, "values": {"refractive_index_at_long_wavelengths": 1.6, "electronic_permittivity": 2.57, "refractive_index_at_589_nm": 1.62, "refractive_index_at_589_nm_by_polarisation": {"nearly perpendicular to the bc plane": 1.59, "along b": 1.63, "at 8° from c": 1.65}, "birefringence_at_long_wavelengths": 0.056, "birefringence_at_589_nm": 0.064, "abbe_number": 37, "onset_of_direct_absorption_at_1_per_μm_eV": 4.16, "onset_above_band_gap_eV": 0.0, "onset_of_direct_absorption_at_10_per_μm_eV": 4.16, "direct_absorption_at_589_nm_per_μm": 0, "efficiency_of_an_ideal_solar_cell_0.5_μm_thick_by_direct_absorption_percent": 0.0}, "ground_state": {"method": "r²SCAN+rVV10", "program": "dft", "energy_above_hull_meV_per_atom": 0, "magnetic_order": "antiferromagnetic"}, "notes_on_the_results": {"notes": ["Every transition is moved up by 2.58 eV, which makes the least direct gap 4.16 eV, as in HSE06. That is also its band gap.", "The transition across r²SCAN+rVV10's least direct gap, at a point near k = (0.02, 0.11, −0.13), is weak: its Kane energy 2|p|²/m is 0.04 eV, as a mean over polarisations. No transition at that point up to 3.0 eV higher has a mean Kane energy of 1 eV. But absorption is strong just above that gap, so the transition across the least direct gap doesn't describe the edge.", "Some polarisation reaches 1 per μm at 4.16 eV, and at 4.96 eV all of them do, a spread of 0.80 eV. The first polarisation lies along b and the last at 23° from a, 90° apart. In between, the strongest absorption falls back to 0.00 per μm, at 4.46 eV.", "Up to 11 eV, the mean ε₂, smoothed by 0.1 eV, has 6 peaks, of which the lowest in energy and the most prominent are 1.4 at 4.2 eV, 0.48 at 4.6 eV, 0.67 at 6.2 eV and 0.65 at 8.0 eV.", "The shift exceeds the gap that it corrects, so the strength of the absorption near the edge is uncertain. Where that absorption is strong, the index is uncertain too, even at long wavelengths. In a magnet one shift for all transitions is crude, and those within an ion's own shell, which colour many such crystals, are missing. Local fields would lower the index and the absorption most for light polarised perpendicular to its layers. In our tests on four layered semiconductors, that index less the one within the layers was 0.2 to 0.6 too high, so a large birefringence may be half the real one, and a small one many times too small or of the wrong sign."]}, "run_times": {"this_property": ["HSE06 single point with band energies (66 atoms, 12 k-points, bands at 11 k-points, spin-polarised): 2.0 min on 32 vCPUs (AMD EPYC).", "r²SCAN+rVV10 single point with independent-particle optics (66 atoms, 60 k-points, 354 bands, k·p interpolation between the k-points, spin-polarised): 3.8 min on 16 vCPUs (AMD EPYC).", "r²SCAN+rVV10 single point with independent-particle optics (66 atoms, 60 k-points, 1 k-point for the optics, 86 empty bands, spin-polarised): 3.3 min on 16 vCPUs (AMD EPYC).", "Together these used 2.9 vCPU-hours."]}}